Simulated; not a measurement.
{"material": "amorphous Al₀.₉Zr₀.₁O₁.₃₃N₀.₁₅ on SiGe", "family": "amorphous insulators on silicon, germanium and other cubic channels", "design": {"channel": "SiGe", "host": "Al", "guest": "Zr", "share": 0.1, "nitrogen": 0.1}, "what": "one cell of amorphous Al₀.₉Zr₀.₁O₁.₃₃N₀.₁₅", "formula": "Al45Zr5N7O67", "method": "Quenched from the melt with the learned potential PET-MAD, which also gave the vibrations, and relaxed with its cell in r²SCAN (our DFT code). The gap with vibrations is from one snapshot, so its difference from the gap at rest is noisy. A gap is at Γ. It passes over one filled level for every 20 anions, and up to as many empty ones that are spread over fewer than ten atoms. Our DFT code is version 0.2.0, and VASP is version 6.6.1, in our patched build r10. PET-MAD gives forces in two ways, as the gradient of its energy and by a quicker direct prediction, which needn't agree with it. This cell was quenched with the gradient, and the glasses in the method's own check against measurements with the direct forces. The optical permittivity is from r²SCAN in VASP.", "check_against_measurements": {"summary": "This method failed its check, against internal photoemission from one group on 12 channels and photoemission from seven groups on silicon. Between channels, a change in the insulator's conduction edge over the channel's valence edge was 0.68 eV off (root mean square), where 0.5 was allowed and predicting no change gives 0.70. A change of insulator was 0.69 eV off for electrons, against 0.64, and 0.87 for holes, against 0.92. Without silica, both were about twice as far off as predicting no change. Against internal photoemission, the conduction edges of insulators other than silica lay 0.5 eV too low on silicon, on average, and 0.5 eV too high on germanium. Barriers for holes were 0.7 eV too high on average, and Al₂O₃'s and HfO₂'s on silicon 0.9 to 2.3 eV too high. Nine of the alloy channels weren't compared, SiGe among them. The channel's gap, which the barrier for electrons subtracts, is unchecked, as are the density, the permittivity and the bonds.", "properties": {}}, "caveats": ["By our own rule, a cell is partly crystallised if its cations' strongest Bragg peak is over half a perfect crystal's. Glassy ones have 0.15 to 0.4 of it, and some lie between.", "The hybrid's gaps of these glasses can miss those of real films by about 2 eV either way. Silica's is 9.9 eV against a measured 8.9 (Afanas'ev and Stesmans, 2000)."], "quench_ps": 14.7, "partly_crystallised": false, "density_g_cm3": 3.335, "optical_permittivity_zz": 3.123, "gap_ev": {"r2scan": 4.213, "hse06": 5.16, "dielectric_dependent_pbe0": 6.537, "dielectric_dependent_pbe0_with_vibrations": 6.356}, "cations": {"Al": {"anions_around": 4.4, "median_bond_angstrom": 1.809}, "Zr": {"anions_around": 6.8, "median_bond_angstrom": 2.172}}, "largest_force_left_ev_angstrom": 0.017, "structure_from_learned_potential": {"lattice_angstrom": [[11.248, 0.0, 0.0], [0.0, 11.248, 0.0], [0.0, 0.0, 11.248]], "sites_fractional": [["O", 0.5466, 0.9925, 0.1487], ["Zr", 0.4838, 0.3862, 0.0252], ["N", 0.1405, 0.359, 0.5987], ["Al", 0.3085, 0.5289, 0.815], ["Al", 0.1384, 0.9121, 0.3835], ["Al", 0.8634, 0.9314, 0.3569], ["Al", 0.627, 0.0683, 0.4587], ["O", 0.5234, 0.7344, 0.2226], ["O", 0.7187, 0.5863, 0.2707], ["O", 0.9481, 0.1574, 0.3469], ["Al", 0.294, 0.4714, 0.342], ["Al", 0.4841, 0.8484, 0.1162], ["Al", 0.4816, 0.8435, 0.5813], ["Al", 0.8328, 0.6593, 0.8628], ["O", 0.7736, 0.4472, 0.4968], ["O", 0.2205, 0.7798, 0.3812], ["Al", 0.5215, 0.3449, 0.7198], ["O", 0.7835, 0.7973, 0.6004], ["Al", 0.0889, 0.4887, 0.5067], ["O", 0.9554, 0.6434, 0.1655], ["O", 0.2191, 0.4297, 0.211], ["Al", 0.5818, 0.8669, 0.8446], ["Al", 0.4451, 0.0404, 0.2681], ["Zr", 0.0528, 0.9599, 0.8644], ["Al", 0.6226, 0.1101, 0.076], ["Al", 0.2629, 0.2838, 0.7168], ["Al", 0.8279, 0.6921, 0.2321], ["Zr", 0.7526, 0.4091, 0.8508], ["O", 0.4708, 0.9694, 0.8821], ["O", 0.7515, 0.5783, 0.968], ["O", 0.3562, 0.9106, 0.6541], ["O", 0.9068, 0.0153, 0.7101], ["Al", 0.7399, 0.4414, 0.3403], ["O", 0.6816, 0.9732, 0.7654], ["O", 0.1893, 0.7373, 0.6407], ["O", 0.3359, 0.4599, 0.9623], ["O", 0.7619, 0.0575, 0.0223], ["Al", 0.6705, 0.1241, 0.7307], ["O", 0.5634, 0.9379, 0.5013], ["N", 0.497, 0.1478, 0.3791], ["N", 0.3551, 0.6803, 0.837], ["O", 0.7491, 0.04, 0.3632], ["Al", 0.4434, 0.1186, 0.8708], ["Al", 0.5613, 0.2755, 0.2873], ["Al", 0.6509, 0.6686, 0.0463], ["Al", 0.2554, 0.697, 0.5072], ["O", 0.2166, 0.2816, 0.053], ["Al", 0.691, 0.706, 0.6899], ["O", 0.2231, 0.5525, 0.4591], ["O", 0.1387, 0.9964, 0.6939], ["O", 0.5552, 0.5411, 0.0926], ["O", 0.0449, 0.3953, 0.3853], ["O", 0.58, 0.4308, 0.3155], ["O", 0.3261, 0.8429, 0.0732], ["O", 0.3292, 0.1, 0.1801], ["Al", 0.165, 0.1917, 0.9314], ["O", 0.5272, 0.1864, 0.7557], ["Al", 0.205, 0.45, 0.0532], ["Al", 0.022, 0.0857, 0.2198], ["Al", 0.0265, 0.604, 0.0375], ["O", 0.3144, 0.1805, 0.5987], ["O", 0.5626, 0.7863, 0.9881], ["O", 0.3028, 0.3176, 0.3917], ["O", 0.1673, 0.0364, 0.0016], ["O", 0.5128, 0.3303, 0.5542], ["O", 0.5532, 0.7757, 0.7041], ["Al", 0.2457, 0.9759, 0.1244], ["O", 0.6892, 0.1528, 0.5785], ["O", 0.8418, 0.7717, 0.3661], ["O", 0.0442, 0.446, 0.0526], ["O", 0.6687, 0.2052, 0.1899], ["O", 0.8441, 0.3595, 0.2537], ["O", 0.1843, 0.8295, 0.8704], ["Al", 0.9129, 0.7556, 0.5136], ["O", 0.9571, 0.1868, 0.1165], ["O", 0.4345, 0.3121, 0.186], ["O", 0.7413, 0.7839, 0.8325], ["Al", 0.8207, 0.8883, 0.7344], ["Al", 0.6751, 0.3135, 0.5416], ["O", 0.1517, 0.5453, 0.7664], ["O", 0.2985, 0.1659, 0.8335], ["Al", 0.2712, 0.7343, 0.9677], ["O", 0.8166, 0.3271, 0.9877], ["O", 0.1888, 0.0381, 0.4696], ["N", 0.7711, 0.5758, 0.7331], ["O", 0.3709, 0.4026, 0.7328], ["Zr", 0.0118, 0.3469, 0.2017], ["Al", 0.0734, 0.4103, 0.7392], ["Al", 0.2646, 0.0305, 0.6099], ["O", 0.1313, 0.967, 0.2358], ["Al", 0.3929, 0.7513, 0.3289], ["Al", 0.8291, 0.919, 0.0765], ["Al", 0.4075, 0.2409, 0.4823], ["Al", 0.0166, 0.0058, 0.5928], ["O", 0.905, 0.9645, 0.2076], ["N", 0.0084, 0.149, 0.8773], ["O", 0.7558, 0.7802, 0.1184], ["Al", 0.2794, 0.2538, 0.1991], ["Al", 0.286, 0.7999, 0.7513], ["O", 0.387, 0.9003, 0.2831], ["O", 0.9275, 0.8922, 0.9622], ["Al", 0.7971, 0.1923, 0.2984], ["O", 0.9186, 0.3853, 0.7244], ["N", 0.99, 0.9027, 0.4687], ["O", 0.1578, 0.325, 0.833], ["O", 0.1851, 0.6207, 0.0366], ["O", 0.9823, 0.6357, 0.8886], ["Al", 0.8553, 0.5011, 0.6193], ["Al", 0.9286, 0.1787, 0.7364], ["O", 0.9686, 0.8067, 0.7348], ["O", 0.5179, 0.1944, 0.992], ["O", 0.136, 0.2098, 0.2624], ["Al", 0.0596, 0.6756, 0.7268], ["O", 0.997, 0.1656, 0.5877], ["O", 0.7867, 0.1984, 0.8075], ["Al", 0.5494, 0.5736, 0.2499], ["Al", 0.873, 0.1808, 0.9749], ["Zr", 0.107, 0.237, 0.458], ["O", 0.4111, 0.7339, 0.4919], ["N", 0.9823, 0.6036, 0.5731], ["O", 0.3964, 0.5846, 0.3073], ["O", 0.6984, 0.2722, 0.3922], ["O", 0.6775, 0.3618, 0.6891], ["O", 0.5693, 0.4041, 0.8703]]}, "structure_after_r2scan": {"lattice_angstrom": [[11.387, 0.172, -0.114], [0.172, 11.014, 0.002], [-0.114, 0.002, 11.279]], "sites_fractional": [["O", 0.5422, 0.9905, 0.1506], ["Zr", 0.4853, 0.3865, 0.0263], ["N", 0.1416, 0.3544, 0.597], ["Al", 0.3068, 0.5273, 0.8173], ["Al", 0.1393, 0.9132, 0.3842], ["Al", 0.8691, 0.9342, 0.3562], ["Al", 0.6278, 0.0637, 0.4592], ["O", 0.5173, 0.742, 0.2235], ["O", 0.7169, 0.5889, 0.2659], ["O", 0.9454, 0.148, 0.3483], ["Al", 0.2939, 0.4736, 0.3373], ["Al", 0.488, 0.8469, 0.1022], ["Al", 0.4818, 0.841, 0.5825], ["Al", 0.8354, 0.653, 0.8667], ["O", 0.7695, 0.452, 0.4983], ["O", 0.219, 0.7757, 0.3815], ["Al", 0.5171, 0.3482, 0.7179], ["O", 0.7882, 0.7968, 0.6003], ["Al", 0.0928, 0.4878, 0.505], ["O", 0.9567, 0.6195, 0.1755], ["O", 0.2133, 0.4326, 0.21], ["Al", 0.5915, 0.8647, 0.8436], ["Al", 0.4433, 0.0403, 0.2698], ["Zr", 0.0521, 0.9628, 0.8643], ["Al", 0.6209, 0.1072, 0.0786], ["Al", 0.2639, 0.28, 0.7152], ["Al", 0.8321, 0.6865, 0.2349], ["Zr", 0.7449, 0.4078, 0.8492], ["O", 0.4812, 0.9673, 0.8873], ["O", 0.7547, 0.572, 0.9674], ["O", 0.3565, 0.9075, 0.6562], ["O", 0.9052, 0.0211, 0.7105], ["Al", 0.7364, 0.4424, 0.3412], ["O", 0.6843, 0.9741, 0.7644], ["O", 0.1937, 0.7348, 0.6403], ["O", 0.3341, 0.4566, 0.9637], ["O", 0.7589, 0.056, 0.023], ["Al", 0.6707, 0.1273, 0.73], ["O", 0.5631, 0.9351, 0.5044], ["N", 0.4997, 0.1483, 0.3787], ["N", 0.3569, 0.6775, 0.8422], ["O", 0.7483, 0.038, 0.364], ["Al", 0.4459, 0.1181, 0.8697], ["Al", 0.5587, 0.2784, 0.2881], ["Al", 0.66, 0.6616, 0.0508], ["Al", 0.2603, 0.694, 0.5079], ["O", 0.2185, 0.2791, 0.053], ["Al", 0.6988, 0.7055, 0.6881], ["O", 0.2258, 0.5482, 0.4596], ["O", 0.1385, 0.0007, 0.6931], ["O", 0.5579, 0.5427, 0.0922], ["O", 0.0392, 0.3996, 0.3845], ["O", 0.5781, 0.437, 0.3172], ["O", 0.3301, 0.8436, 0.0735], ["O", 0.3269, 0.1046, 0.1832], ["Al", 0.1661, 0.1908, 0.9315], ["O", 0.5273, 0.1875, 0.7567], ["Al", 0.2045, 0.4463, 0.051], ["Al", 0.0199, 0.087, 0.218], ["Al", 0.0281, 0.6049, 0.0411], ["O", 0.321, 0.1774, 0.598], ["O", 0.5729, 0.7804, 0.9857], ["O", 0.3027, 0.3144, 0.3831], ["O", 0.1668, 0.036, 0.0037], ["O", 0.507, 0.3342, 0.5515], ["O", 0.5591, 0.7716, 0.7044], ["Al", 0.2467, 0.978, 0.1303], ["O", 0.6863, 0.1528, 0.5779], ["O", 0.8477, 0.7702, 0.3658], ["O", 0.0459, 0.4434, 0.0439], ["O", 0.6651, 0.2062, 0.191], ["O", 0.8407, 0.3576, 0.2568], ["O", 0.1858, 0.83, 0.8688], ["Al", 0.9163, 0.7554, 0.514], ["O", 0.9534, 0.1901, 0.1161], ["O", 0.4321, 0.3185, 0.1864], ["O", 0.7486, 0.7831, 0.8308], ["Al", 0.8246, 0.8902, 0.7343], ["Al", 0.6683, 0.3169, 0.5399], ["O", 0.1498, 0.5451, 0.7694], ["O", 0.2997, 0.1585, 0.8318], ["Al", 0.2714, 0.7332, 0.9697], ["O", 0.8087, 0.3284, 0.9908], ["O", 0.1868, 0.0422, 0.4695], ["N", 0.7793, 0.5714, 0.7349], ["O", 0.367, 0.4016, 0.7321], ["Zr", 0.0049, 0.3579, 0.1981], ["Al", 0.0748, 0.4086, 0.7365], ["Al", 0.2626, 0.0305, 0.6111], ["O", 0.1308, 0.9677, 0.2359], ["Al", 0.3868, 0.7562, 0.3279], ["Al", 0.8328, 0.9172, 0.0754], ["Al", 0.4062, 0.2395, 0.4806], ["Al", 0.013, 0.0063, 0.5958], ["O", 0.9068, 0.9624, 0.2066], ["N", 0.0073, 0.1546, 0.8772], ["O", 0.7652, 0.7759, 0.1166], ["Al", 0.2748, 0.2591, 0.204], ["Al", 0.2878, 0.798, 0.7531], ["O", 0.3716, 0.9099, 0.2961], ["O", 0.9307, 0.8963, 0.9622], ["Al", 0.7953, 0.193, 0.2992], ["O", 0.9225, 0.3746, 0.7199], ["N", 0.9934, 0.902, 0.4697], ["O", 0.1612, 0.3231, 0.8313], ["O", 0.1838, 0.6233, 0.04], ["O", 0.9826, 0.6426, 0.8953], ["Al", 0.8593, 0.4978, 0.6179], ["Al", 0.926, 0.1905, 0.7346], ["O", 0.9753, 0.8129, 0.7314], ["O", 0.5174, 0.1948, 0.9921], ["O", 0.1275, 0.2154, 0.2605], ["Al", 0.0638, 0.6781, 0.7234], ["O", 0.9901, 0.1689, 0.5846], ["O", 0.7846, 0.2029, 0.8072], ["Al", 0.5443, 0.579, 0.2474], ["Al", 0.8718, 0.1817, 0.9745], ["Zr", 0.0987, 0.2327, 0.4551], ["O", 0.4121, 0.7311, 0.492], ["N", 0.9849, 0.6013, 0.5752], ["O", 0.3911, 0.5885, 0.3], ["O", 0.6974, 0.275, 0.3927], ["O", 0.6699, 0.3655, 0.6864], ["O", 0.5651, 0.4081, 0.8692]]}, "run_times": ["r²SCAN and HSE06 on the channel's crystal in our DFT code (8 atoms): 40 s on 16 vCPUs (AMD EPYC).", "melt and quench of the insulator on the channel with PET-MAD, 10 runs (247 atoms): 675 to 2,429 s each on 16 vCPUs (AMD EPYC, Intel Xeon).", "r²SCAN relaxation of the stack in our DFT code, 10 runs (247 atoms): 156 to 357 s each on 16 vCPUs (AMD EPYC, Intel Xeon).", "melt, quench and vibrations of the glass with PET-MAD, on its energy's gradient, 6 runs (124 atoms): 4,601 to 4,819 s each on 4 vCPUs (AMD EPYC).", "r²SCAN relaxation of the glass in our DFT code, 6 runs (124 atoms): 85 to 219 s each on 16 vCPUs (AMD EPYC, Intel Xeon).", "levels of the glass in our DFT code, once with HSE06 and twice with dielectric-dependent PBE0, 6 runs (124 atoms): 155 to 206 s each on 16 vCPUs (AMD EPYC)."]}